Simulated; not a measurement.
{"reaction": "Ru(EtCp)(dmpd) + NH3 → Ru(EtCp)(NH2) + Hdmpd", "what": "Exchange of dmpd in (2,4-dimethylpentadienyl)(ethylcyclopentadienyl)ruthenium (DER) with NH3, in the gas", "ligands": {"EtCp": "ethylcyclopentadienyl", "dmpd": "2,4-dimethylpentadienyl", "NH2": "amido"}, "about": "Each species is calculated as one uncharged molecule in vacuum, in its lowest form found, whatever its form in a real solid, liquid or vapour. Molecules are chosen to fill series, and some have never been made.", "series": ["Exchange of dmpd in Ru(dmpd)Z with NH3, in the gas", "Exchange of dmpd in Ru(EtCp)(dmpd) with a co-reactant, in the gas"], "method": {"program": "The DFT code, in Gaussian basis sets, with all electrons and scalar relativity (X2C).", "structures": "Shapes, conformers and spins were searched with the learned potential OrbMol-v2. The lowest few of each spin were then relaxed in PBE0-D3(BJ), which also gave the harmonic vibrations. That used x2c-TZVPPall on C and H, and the energies' basis on other atoms.", "energies": "Single points on those structures, each with a search for lower electronic states, in x2c-TZVPPall (quadruple zeta from K on) with added diffuse functions, and with no counterpoise correction. Open shells are unrestricted, and so is a singlet where that lowers it. Each species has the spin that is lowest in ωB97M-V, which is the main method. ωB97M(2) is a double hybrid. Its second-order term can fail badly for a partly filled d shell, above all in the first row.", "CCSD(T)": "On restricted Hartree–Fock orbitals, in x2c-TZVPPall, plus MP2's change on going to x2c-QZVPPall with added diffuse functions. Hf to Hg instead have cc-pwCVTZ-PP and cc-pwCVQZ-PP, with core potentials. The valence is correlated, with any shells just under it, and the rest is frozen. It isn't extrapolated to a complete basis.", "thermal_terms": "An ideal gas at 1 bar, of rigid rotors with PBE0-D3(BJ)'s unscaled harmonic vibrations. The entropy of modes under about 100 cm⁻¹ is damped by Grimme's formula. Only one conformer counts, so entropies and free energies of floppy molecules are rough. All the methods share these terms, and the spin–orbit shift.", "charges_and_bond_orders": "Intrinsic charges and spin populations come from the DFT code's own form of intrinsic atomic orbitals, and bond orders are Wiberg–Mayer indices in similar orbitals.", "spin_orbit_coupling": "Its shift is that of self-consistent two-component PBE0, in a triple-zeta basis with spin–orbit core potentials on heavy atoms. A light degenerate radical has its first-order lowering instead, and a free F, Cl or Br atom has its hydride's shift plus that lowering (an atom's from the DFT code's built-in PBE atom)."}, "check_against_measurements": "This reaction counts as unchecked, as the check had too few cases like it. On 30 measured exchange enthalpies (nearly all the mean, per ligand, of replacing all of a centre's halides, methyls or hydrides with HF or water), ωB97M-V is off by a mean of 5 kJ/mol (11%), and passes the marks that were set beforehand.", "check_of_the_search": "Of 139 random reactions that were searched again, with 2.5 times the effort and other random starts, 0 of 263 species and 2 of 32 saddles came out over 4 kJ/mol lower. The largest fall in a barrier was 41 kJ/mol (13%). The reaction enthalpies moved by a mean of 0.1 kJ/mol (0.04%). That leaves out 1 whose repeat hadn't ended.", "products_less_reactants": {"enthalpy_at_298_K_kJ_per_mol": {"ωB97M-V": 212.1, "PBE0-D3(BJ)": 214.5, "r²SCAN-D4": 211.1, "ωB97M(2)": 242.8, "CCSD(T)": 228.6}, "agreement": "The 5 values agree on its sign. They span 32 kJ/mol, or 15% of ωB97M-V's.", "its_parts_kJ_per_mol": {"ωB97M-V electronic energy": 216.2, "spin–orbit shift": -0.4, "PBE0-D3(BJ) zero-point energy": -3.7, "heating to 298 K": 0.0}, "PBE0-D3(BJ)_entropy_at_298_K_J_per_mol_K": 80, "ωB97M-V_Gibbs_energy_at_1_bar_kJ_per_mol": {"298 K": 188, "500 K": 172, "700 K": 157}, "D3(BJ)_dispersion's_part_of_PBE0's_value_kJ_per_mol": 23.2}, "barrier": {"path": "One step, in the reactant's spin, in which one molecule of the co-reactant binds to the centre, and passes a hydrogen to the leaving ligand's donor atom. No other mechanism was searched, and one may be faster. Any complex of the two reactants isn't calculated here. Where a Lewis acid meets a base such as NH3 or H2O, the barrier from their complex can be higher by 100 kJ/mol or more.", "search": "It's the lowest found in 32 tries with the learned potential OrbMol-v2, refined in PBE0-D3(BJ). It was followed downhill to both sides in PBE0-D3(BJ) too.", "check_against_measurements": "This kind of step is unchecked, as the check had no such case. A check on 9 measured activation energies (of β-hydride elimination from alkyls of B, Al and Ga, and of the decay of SiH4, Si2H6 and GeH4) missed its marks, as only 5 gave a saddle in PBE0. With ωB97M-V added for such saddles, 9 of the same cases give one, and ωB97M-V is off by a mean of 10 kJ/mol (6.3%), and most on Si2H6, whose saddle lies under its products. Its changes between like molecules are 83% off, and too few are clear for a verdict.", "notes": ["In enthalpy the saddle lies below the separate products, so parting those takes more than this barrier."], "from_the_separate_reactants_to_the_saddle_without_tunnelling": {"enthalpy_at_298_K_kJ_per_mol": {"ωB97M-V": 109.5, "PBE0-D3(BJ)": 87.5, "r²SCAN-D4": 70.3, "ωB97M(2)": 107.9, "CCSD(T)": 106.5}, "agreement": "The 5 values agree on its sign. They span 39 kJ/mol, or 36% of ωB97M-V's.", "its_parts_kJ_per_mol": {"ωB97M-V electronic energy": 118.2, "spin–orbit shift": -0.2, "PBE0-D3(BJ) zero-point energy": -3.6, "heating to 298 K": -4.9}, "PBE0-D3(BJ)_entropy_at_298_K_J_per_mol_K": -160, "ωB97M-V_Gibbs_energy_at_1_bar_kJ_per_mol": {"298 K": 157, "500 K": 191, "700 K": 223}, "D3(BJ)_dispersion's_part_of_PBE0's_value_kJ_per_mol": -14.9}, "saddle_in_PBE0-D3(BJ)": {"imaginary_wavenumber_cm⁻¹": 956, "breaking": [{"bond": "N–H", "length_Å": 1.439, "order": 0.35}, {"bond": "Ru–C", "length_Å": 3.445, "order": 0.06}], "forming": [{"bond": "C–H", "length_Å": 1.274, "order": 0.54}, {"bond": "Ru–N", "length_Å": 2.068, "order": 0.58}], "moving_hydrogen's_intrinsic_charge_e": 0.23, "centre's_intrinsic_charge_e": 0.7, "atoms_Å": "Ru 0.000 0.000 0.000; C -0.154 1.684 1.407; C -1.437 1.087 1.222; C -2.301 0.518 2.299; C -3.301 -0.517 1.815; C -1.760 1.223 -0.159; C -0.681 1.892 -0.824; C 0.311 2.165 0.157; H 0.375 1.742 2.346; H -1.657 0.081 3.067; H -2.834 1.343 2.786; H -2.786 -1.334 1.306; H -4.016 -0.083 1.114; H -3.868 -0.929 2.650; H -2.672 0.882 -0.624; H -0.638 2.165 -1.866; H 1.256 2.655 -0.021; C 1.818 -2.362 -1.727; C 2.363 -1.178 -1.155; C 3.151 -0.298 -2.080; C 2.165 -0.700 0.142; C 1.320 -1.149 1.216; C 1.692 -0.745 2.612; C 0.157 -1.923 0.986; H 2.267 -2.654 -2.673; H 1.674 -3.205 -1.055; H 2.597 -0.131 -3.008; H 4.090 -0.785 -2.358; H 3.376 0.672 -1.638; H 2.806 0.132 0.421; H 2.236 0.201 2.635; H 2.341 -1.509 3.052; H 0.810 -0.659 3.249; H 0.123 -2.687 0.222; H -0.453 -2.138 1.858; N -0.557 -1.191 -1.596; H 0.633 -1.934 -1.916; H -1.272 -1.869 -1.357; H -0.921 -0.660 -2.381"}}, "rates": {"method": "Transition-state theory for this one path, with no tunnelling or recrossing, for a free precursor molecule in 100 Pa of the co-reactant. It's capped where the step or its reverse would outrun the collisions of hard spheres 5 Å across. Where the two bind by over about 90 kJ/mol, most of the precursor can be held as their complex, and reacts more slowly than this. It's the forward rate alone, in the high-pressure limit, so a small molecule at a reactor's pressure can be far slower, and a surface far faster. The rates aren't checked against measurements, and an error of 10 kJ/mol changes one 8-fold at 300 °C. The methods share their entropies, whose error can be tenfold too, and isn't in the spread.", "200 °C": {"log10_of_the_rate_per_s": {"ωB97M-V": -12.6, "PBE0-D3(BJ)": -12.9, "r²SCAN-D4": -12.5, "ωB97M(2)": -16.0, "CCSD(T)": -14.4}, "spread_across_methods_in_powers_of_ten": 3.5, "in_ωB97M-V": {"set_by": "the products' parting", "ΔH_kJ_per_mol": 212, "log10_of_the_prefactor_of_exp(−ΔH/RT)_per_s": 10.8}}, "300 °C": {"log10_of_the_rate_per_s": {"ωB97M-V": -8.6, "PBE0-D3(BJ)": -8.8, "r²SCAN-D4": -8.5, "ωB97M(2)": -11.4, "CCSD(T)": -10.1}, "spread_across_methods_in_powers_of_ten": 2.9, "in_ωB97M-V": {"set_by": "the products' parting", "ΔH_kJ_per_mol": 212, "log10_of_the_prefactor_of_exp(−ΔH/RT)_per_s": 10.8}}, "400 °C": {"log10_of_the_rate_per_s": {"ωB97M-V": -6.8, "PBE0-D3(BJ)": -5.9, "r²SCAN-D4": -5.7, "ωB97M(2)": -8.1, "CCSD(T)": -7.0}, "spread_across_methods_in_powers_of_ten": 2.5, "in_ωB97M-V": {"set_by": "the saddle", "ΔH_kJ_per_mol": 112, "log10_of_the_prefactor_of_exp(−ΔH/RT)_per_s": 1.8}}}, "species": [{"species": "Ru(EtCp)(dmpd)", "name": "(2,4-dimethylpentadienyl)(ethylcyclopentadienyl)ruthenium (DER)", "formula": "C14H20Ru", "spin": "singlet", "spins_tried": ["singlet", "triplet", "quintet"], "starts_relaxed": {"by the learned potential": 50, "by DFT, until clearly higher": 10}, "in_PBE0-D3(BJ)": {"bonds_to_the_centre": [{"ligand": "EtCp", "count": 1, "binds": "by 5 of its 5 possible donor atoms", "distances_Å": {"Ru–C": [2.184, 2.194, 2.194, 2.196, 2.214]}, "sum_of_those_bonds'_orders": 1.52, "ligand's_intrinsic_charge_e": -0.28}, {"ligand": "dmpd", "count": 1, "binds": "by 5 of its 5 possible donor atoms", "distances_Å": {"Ru–C": [2.143, 2.145, 2.157, 2.158, 2.165]}, "sum_of_those_bonds'_orders": 2.08, "ligand's_intrinsic_charge_e": -0.38}], "angles_degrees": {"EtCp–Ru–dmpd": [174]}, "centre's_charge_e": {"intrinsic": 0.66, "Bader": 0.68}, "dipole_moment_D": 0.98, "highest_filled_level_eV": -5.67, "orbital_gap_eV": 5.46, "zero_point_energy_kJ_per_mol": 794.5, "entropy_at_298_K_J_per_mol_K": 512, "strongest_harmonic_infrared_bands_[cm⁻¹,km/mol]": [[820, 31], [3029, 32], [3039, 72], [3126, 64], [3135, 68]], "atoms_Å": "Ru 0.000 0.000 0.000; C -0.755 1.883 0.842; C -1.859 0.993 0.677; C -2.767 0.521 1.766; C -3.389 -0.841 1.517; C -1.957 0.697 -0.707; C -0.925 1.401 -1.398; C -0.184 2.142 -0.436; H -0.428 2.300 1.782; H -2.206 0.508 2.704; H -3.559 1.267 1.899; H -2.611 -1.591 1.367; H -4.023 -0.834 0.629; H -4.010 -1.144 2.361; H -2.685 0.043 -1.160; H -0.755 1.388 -2.463; H 0.648 2.797 -0.640; C 0.215 -1.853 -1.083; C 1.432 -1.118 -1.140; C 2.002 -0.680 -2.457; C 2.065 -0.649 0.047; C 1.511 -0.682 1.359; C 2.156 0.170 2.414; C 0.302 -1.384 1.628; H -0.303 -1.953 -2.033; H 0.102 -2.718 -0.447; H 1.209 -0.567 -3.197; H 2.696 -1.436 -2.837; H 2.540 0.266 -2.378; H 2.931 -0.011 -0.092; H 2.676 1.029 1.987; H 2.882 -0.421 2.982; H 1.409 0.532 3.120; H 0.166 -2.413 1.333; H -0.154 -1.153 2.588"}}, {"species": "NH3", "name": "ammonia", "formula": "H3N", "smiles": "N", "spin": "singlet"}, {"species": "Ru(EtCp)(NH2)", "name": "amido(ethylcyclopentadienyl)ruthenium", "formula": "C7H11NRu", "spin": "singlet", "spins_tried": ["singlet", "triplet", "quintet"], "starts_relaxed": {"by the learned potential": 54, "by DFT, until clearly higher": 9}, "in_PBE0-D3(BJ)": {"bonds_to_the_centre": [{"ligand": "EtCp", "count": 1, "binds": "by 5 of its 5 possible donor atoms", "distances_Å": {"Ru–C": [2.063, 2.089, 2.119, 2.158, 2.187]}, "sum_of_those_bonds'_orders": 2.31, "ligand's_intrinsic_charge_e": -0.19}, {"ligand": "NH2", "count": 1, "distances_Å": {"Ru–N": 1.905}, "bond_order": 0.89, "relaxed_force_constant_N_per_m": 318, "ligand's_intrinsic_charge_e": -0.37}], "angles_degrees": {"EtCp–Ru–N": [149]}, "centre's_charge_e": {"intrinsic": 0.56, "Bader": 0.7}, "dipole_moment_D": 0.28, "highest_filled_level_eV": -5.49, "orbital_gap_eV": 4.24, "zero_point_energy_kJ_per_mol": 436.4, "entropy_at_298_K_J_per_mol_K": 407, "strongest_harmonic_infrared_bands_[cm⁻¹,km/mol]": [[363, 74], [596, 81], [697, 29], [3025, 29], [3125, 31]], "atoms_Å": "Ru 0.000 0.000 0.000; C -0.565 -1.532 -1.261; C -1.128 -1.758 0.047; C -0.907 -2.934 0.938; C 0.499 -3.506 0.887; C -2.028 -0.674 0.304; C -2.022 0.200 -0.810; C -1.115 -0.311 -1.775; H 0.130 -2.178 -1.776; H -1.150 -2.639 1.962; H -1.632 -3.711 0.664; H 1.226 -2.747 1.179; H 0.755 -3.850 -0.117; H 0.595 -4.358 1.561; H -2.595 -0.539 1.212; H -2.561 1.132 -0.885; H -0.887 0.139 -2.729; N 1.857 -0.006 0.425; H 2.608 -0.663 0.266; H 2.241 0.820 0.877"}}, {"species": "Hdmpd", "name": "2,4-dimethyl-1,3-pentadiene", "formula": "C7H12", "smiles": "C=C(C)C=C(C)C", "spin": "singlet"}], "run_times": ["search over shapes, conformers and spins, with the learned potential OrbMol-v2, 4 runs (4 to 35 atoms): 11 to 412 s each on 4 vCPUs (AMD EPYC).", "PBE0-D3(BJ) relaxations and vibrations, in the DFT code (35 atoms): 1,211 s on 16 vCPUs (AMD EPYC).", "single points in four functionals, with PBE0's charges and bond orders, in the DFT code, 2 runs (35 to 39 atoms): 325 to 559 s each on 16 vCPUs (AMD EPYC).", "PBE0-D3(BJ) relaxations and vibrations, in the DFT code (4 atoms): 7 s on 4 vCPUs (AMD EPYC).", "single points in four functionals, with PBE0's charges and bond orders, in the DFT code (4 atoms): 15 s on 4 vCPUs (AMD EPYC).", "PBE0-D3(BJ) relaxations and vibrations, in the DFT code, 2 runs (19 to 20 atoms): 32 to 1,164 s each on 8 vCPUs (AMD EPYC).", "single points in four functionals, with PBE0's charges and bond orders, in the DFT code, 2 runs (19 to 20 atoms): 45 to 579 s each on 8 vCPUs (AMD EPYC).", "PBE0 single points without and with spin–orbit coupling, in the DFT code, 2 runs (35 to 39 atoms): 20 to 32 s each on 16 vCPUs (AMD EPYC).", "CCSD(T) in a triple-zeta basis, and MP2 in a quadruple-zeta one, in the DFT code (35 atoms): 172 s on one H200.", "PBE0 single points without and with spin–orbit coupling, in the DFT code, 2 runs (4 to 19 atoms): 3 to 7 s each on 4 vCPUs (AMD EPYC).", "CCSD(T) in a triple-zeta basis, and MP2 in a quadruple-zeta one, in the DFT code (4 atoms): 3 s on 4 vCPUs (AMD EPYC).", "PBE0 single points without and with spin–orbit coupling, in the DFT code (20 atoms): 24 s on 8 vCPUs (AMD EPYC).", "CCSD(T) in a triple-zeta basis, and MP2 in a quadruple-zeta one, in the DFT code (20 atoms): 411 s on 32 vCPUs (AMD EPYC).", "CCSD(T) in a triple-zeta basis, and MP2 in a quadruple-zeta one, in the DFT code (19 atoms): 115 s on 16 vCPUs (AMD EPYC).", "search for the saddle point, with the learned potential OrbMol-v2 (39 atoms): 770 s on 4 vCPUs (Intel Xeon).", "PBE0-D3(BJ) saddle search and vibrations, in the DFT code (39 atoms): 938 s on 16 vCPUs (AMD EPYC).", "CCSD(T) in a triple-zeta basis, and MP2 in a quadruple-zeta one, in the DFT code (39 atoms): 273 s on one H100."]}